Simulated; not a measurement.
{"formula": "ScTi3", "space_group": "Pmmn", "property": "altermagnetism and spin splitting", "method": {"name": "r²SCAN", "program": "dft", "known_error": "Its classing of a given order agreed with a second analysis for all 137 antiferromagnets in our tests, so it is as sure as the calculated order and structure."}, "caution": "The crystal's structure or ground state is in some doubt; see the notes after the results.", "structure": {"origin_choice": 2, "cell": {"a": 4.751, "b": 6.068, "c": 5.266}, "sites": [["Sc", "2a", 0.25, 0.25, 0.158], ["Ti", "2b", 0.25, 0.75, 0.1889], ["Ti", "4e", 0.25, 0.0046, 0.6611]], "relaxed_in": "r²SCAN", "starting_structure": "a calculated one from the Open Quantum Materials Database"}, "values": {"is_altermagnet": false, "largest_spin_moment_within_a_sphere_μB": 0.56}, "ground_state": {"method": "r²SCAN", "program": "dft", "energy_above_hull_meV_per_atom": 72, "magnetic_order": "antiferromagnetic"}, "notes_on_the_results": {"notes": ["In the calculated order, spins are opposed in all of the Ti2–Ti2 pairs at 2.92 Å and in all at 2.98 Å. An element's sites are numbered as they come in the structure. The real crystal's pattern can be another.", "It isn't an altermagnet, since an inversion takes one spin's atoms to the other's, which makes the two spins' bands the same at every k-point. None of the orders that were searched is one.", "The remaining notes are on the crystal's structure and ground state.", "DFT often gives a metal weak moments that the real one lacks, so this one's may not be real."]}}